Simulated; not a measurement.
{"material": "amorphous Ti₅₇Si₂₉Ta₁₄ oxide", "family": "optical oxide films and glasses", "design": {"base": "Ti", "second": "Ta", "second_percent": 14, "third": "Si", "third_percent": 29, "fourth": null, "fourth_percent": 0}, "nominal_atomic_percent": {"O": 67.43, "Si": 9.45, "Ta": 4.56, "Ti": 18.57}, "method": "One cell of this glass, which learned potentials quenched from the melt and DFT then relaxed. One cell's values scatter about the glass's. Springs kept the hot anions from pairing. So fast a quench leaves more disorder than a real glass has, and the composition may really crystallise or unmix. VASP then calculated the cells in r²SCAN+rVV10 at one k-point, without spin. A cell counts as relaxed if no force is over 0.15 eV/Å. A learned potential proposes how the ions follow a strain or a field, and directions in which it slides are pinned. That can leave one cell's modulus a fifth too high. The moduli are Voigt's averages, an upper bound. Neighbours are counted within 1.32 times the cation's usual distance to its three nearest anions, and their means are over the cations. The mean bond length averages each kind of bond's median. The formation energy is from the elements' crystals and molecules, whose runs had their own cutoff and k-meshes, with no correction. The electrons' responses are plain r²SCAN's. The spectrum is of independent electrons on a finer mesh, with the empty bands raised by HSE06's shift. Tauc's line is fitted where α is 30,000 to 200,000 per cm, and no gap is given where it ends well below the cells' lowest transitions. The index is at 633 nm, from ε∞ in a finite field, with that spectrum's dispersion.", "check_against_measurements": {"summary": "Against measurements on dense films and bulk glasses of oxides and oxynitrides, this method's mean error, and its root-mean-square error in a change, were: density 1% low and 5% (45 cases); Young's modulus 18% low and 21% (29 cases); index 1% high and 3% (34 cases); dielectric constant κ 3% low and 37% (76 cases); Tauc gap 13% low and 23% (31 cases, and 1 with no value). Over amorphous materials of all sorts, they were 1% high and 2% for 50 bond lengths, and 1% high and 13% for 53 coordination numbers. No formation energy or thermal conductivity was compared.", "properties": {"density": {"bar": "met", "least_change_taken_as_resolved": "12%"}, "Young's modulus": {"bar": "missed, with an error in a change of 21% (23% among films), against a bar of 11% and 64% for predicting no change", "least_change_taken_as_resolved": "26%"}, "refractive index": {"bar": "missed, with an error in a change of 4.1% among films, against a bar of 3.5% and 19% for predicting no change", "least_change_taken_as_resolved": "7%"}, "dielectric constant κ": {"bar": "missed, with an error in a change of 37% (45% among films), against a bar of 15% and 90% for predicting no change", "least_change_taken_as_resolved": "57%"}, "Tauc gap": {"bar": "missed, with an error in a change of 23%, against a bar of 9% and 39% for predicting no change", "least_change_taken_as_resolved": "26%"}, "mean bond length": {"bar": "missed, with an error in a change of 2.7% among films, against a bar of 2% and 22% for predicting no change", "least_change_taken_as_resolved": "4%"}, "mean coordination number": {"bar": "missed, with an error in a change of 13% (15% among films), against a bar of 10% and 69% for predicting no change", "least_change_taken_as_resolved": "17%"}}}, "atoms_in_the_cell": {"O": 66, "Si": 9, "Ta": 4, "Ti": 19}, "density_g_per_cm3": 3.72, "youngs_modulus_gpa": 66.45, "mean_coordination": 4.781, "mean_bond_length_angstrom": 1.821, "formation_energy_ev_per_atom": -3.137, "static_dielectric_constant": 14.879, "refractive_index": 2.007, "tauc_gap_ev": 4.408, "bulk_modulus_gpa": 46.84, "shear_modulus_gpa": 26.295, "electronic_dielectric_constant": 3.851, "hse06_gap_between_levels_at_gamma_ev": 4.368, "failures": [], "structure_from_the_learned_potential": {"cubic_cell_side_angstrom": 10.953, "positions_angstrom": {"O": [[0.688, 4.822, 2.81], [7.398, 1.292, 8.165], [6.208, 6.803, 10.619], [1.224, 4.917, 5.756], [0.884, 3.719, 8.032], [9.631, 1.736, 7.008], [7.217, 2.288, 5.692], [6.151, 4.118, 3.328], [8.513, 10.267, 6.707], [5.21, 2.316, 7.261], [10.69, 1.707, 1.724], [0.441, 7.706, 1.502], [0.553, 5.123, 10.718], [5.151, 4.627, 0.872], [5.385, 6.888, 3.785], [1.617, 6.246, 8.334], [9.428, 10.826, 9.043], [4.374, 8.738, 9.102], [3.498, 4.557, 7.451], [0.138, 9.294, 4.74], [7.708, 2.049, 2.608], [7.313, 8.765, 0.616], [7.143, 10.415, 4.108], [2.662, 1.861, 7.493], [3.071, 6.297, 1.819], [2.319, 7.689, 3.77], [0.859, 10.542, 0.214], [7.11, 5.675, 5.653], [8.153, 0.809, 0.306], [2.583, 9.314, 6.146], [7.907, 3.792, 0.834], [5.466, 1.938, 1.005], [1.191, 10.523, 8.288], [1.673, 2.412, 10.838], [1.324, 10.344, 2.652], [3.739, 5.904, 9.7], [3.924, 9.52, 3.411], [0.677, 0.777, 5.848], [3.305, 0.368, 0.707], [8.818, 4.922, 3.64], [3.142, 2.993, 5.055], [3.855, 7.084, 7.211], [7.124, 9.318, 9.031], [2.891, 0.41, 4.813], [5.073, 1.533, 3.887], [7.849, 7.11, 7.733], [7.31, 3.94, 7.794], [4.584, 8.085, 1.005], [9.245, 0.816, 4.561], [9.439, 9.669, 2.656], [4.398, 1.592, 9.606], [7.354, 6.613, 2.124], [9.933, 2.766, 10.248], [10.85, 6.73, 4.102], [0.203, 8.121, 9.531], [4.019, 10.833, 7.552], [10.939, 7.393, 6.654], [9.653, 5.078, 6.116], [2.617, 1.958, 2.679], [8.845, 8.199, 5.164], [9.844, 5.602, 8.582], [9.666, 9.467, 0.112], [5.827, 8.888, 6.518], [8.928, 6.692, 10.945], [5.68, 10.566, 10.83], [10.644, 2.958, 4.759]], "Si": [[8.782, 0.566, 7.719], [3.194, 5.984, 8.174], [4.678, 0.883, 0.082], [10.478, 7.869, 5.208], [7.527, 7.129, 0.627], [6.8, 2.52, 7.264], [3.426, 1.756, 4.061], [10.299, 1.607, 5.519], [4.141, 1.417, 8.048]], "Ta": [[7.059, 5.647, 3.79], [4.069, 7.758, 2.858], [6.926, 1.31, 4.106], [9.124, 2.249, 0.919]], "Ti": [[0.12, 9.9, 9.611], [1.247, 6.501, 2.637], [2.061, 0.088, 6.805], [4.155, 8.869, 7.218], [10.485, 6.485, 10.054], [7.452, 8.766, 7.268], [4.438, 6.127, 0.342], [10.513, 4.721, 4.314], [1.737, 1.181, 1.263], [2.291, 3.6, 6.565], [0.609, 3.504, 9.858], [2.179, 9.7, 4.172], [5.551, 8.789, 10.394], [8.188, 5.415, 7.145], [8.111, 10.12, 10.514], [6.317, 3.404, 1.581], [10.935, 9.475, 1.61], [8.955, 9.919, 4.336], [0.276, 5.654, 7.22]]}}, "structure_relaxed_by_dft": {"cubic_cell_side_angstrom": 10.951, "positions_angstrom": {"O": [[0.691, 4.796, 2.802], [7.393, 1.259, 8.147], [6.194, 6.826, 10.584], [1.212, 4.941, 5.739], [0.862, 3.733, 8.004], [9.648, 1.694, 7.022], [7.233, 2.298, 5.696], [6.189, 4.075, 3.352], [8.501, 10.22, 6.704], [5.214, 2.336, 7.256], [10.695, 1.704, 1.715], [0.447, 7.723, 1.536], [0.548, 5.123, 10.721], [5.155, 4.672, 0.902], [5.405, 6.878, 3.81], [1.63, 6.26, 8.292], [9.422, 10.774, 9.043], [4.315, 8.778, 9.151], [3.483, 4.544, 7.423], [0.23, 9.256, 4.686], [7.754, 2.066, 2.586], [7.302, 8.761, 0.665], [7.081, 10.46, 4.095], [2.65, 1.867, 7.507], [3.059, 6.319, 1.801], [2.323, 7.663, 3.784], [0.858, 10.546, 0.218], [7.112, 5.653, 5.669], [8.162, 0.811, 0.291], [2.605, 9.308, 6.169], [7.91, 3.806, 0.79], [5.459, 1.967, 1.025], [1.202, 10.509, 8.298], [1.659, 2.416, 10.813], [1.342, 10.393, 2.638], [3.727, 5.863, 9.696], [3.909, 9.513, 3.39], [0.674, 0.71, 5.841], [3.303, 0.377, 0.684], [8.831, 4.909, 3.652], [3.097, 2.985, 5.05], [3.924, 7.078, 7.253], [7.094, 9.306, 9.088], [2.894, 0.401, 4.803], [5.058, 1.567, 3.877], [7.875, 7.136, 7.712], [7.342, 3.924, 7.829], [4.594, 8.071, 1.023], [9.234, 0.797, 4.574], [9.429, 9.724, 2.657], [4.422, 1.618, 9.608], [7.335, 6.544, 2.095], [9.931, 2.742, 10.211], [10.874, 6.695, 4.097], [0.238, 8.102, 9.547], [4.032, 10.854, 7.551], [10.896, 7.416, 6.643], [9.646, 5.076, 6.12], [2.621, 1.971, 2.658], [8.875, 8.19, 5.048], [9.837, 5.622, 8.579], [9.679, 9.432, 0.132], [5.807, 8.918, 6.53], [8.91, 6.702, 10.931], [5.703, 10.588, 10.865], [10.673, 2.937, 4.804]], "Si": [[8.782, 0.529, 7.721], [3.205, 5.968, 8.162], [4.689, 0.904, 0.089], [10.501, 7.87, 5.165], [7.505, 7.123, 0.618], [6.811, 2.519, 7.268], [3.41, 1.757, 4.052], [10.308, 1.571, 5.527], [4.143, 1.444, 8.05]], "Ta": [[7.06, 5.636, 3.8], [4.071, 7.743, 2.883], [6.915, 1.372, 4.085], [9.132, 2.258, 0.909]], "Ti": [[0.134, 9.881, 9.62], [1.259, 6.481, 2.631], [2.074, 0.087, 6.818], [4.142, 8.878, 7.248], [10.475, 6.481, 10.055], [7.4, 8.785, 7.339], [4.425, 6.147, 0.332], [10.528, 4.698, 4.313], [1.735, 1.179, 1.254], [2.249, 3.6, 6.555], [0.6, 3.509, 9.841], [2.154, 9.698, 4.164], [5.522, 8.82, 10.414], [8.19, 5.412, 7.153], [8.12, 10.101, 10.557], [6.331, 3.441, 1.56], [10.934, 9.489, 1.634], [8.851, 9.923, 4.317], [0.261, 5.685, 7.204]]}}, "run_times": ["melt and quench on the learned potential PET-MAD-S 1.6 (with VASP's single points, to correct its pressure), 6 runs (98 to 102 atoms): 7,231 to 10,977 s each on 4 vCPUs (AMD EPYC).", "r²SCAN+rVV10 relaxation in VASP, 6 runs (98 to 102 atoms): 1,141 to 6,674 s each on 16 vCPUs (AMD EPYC, Intel Xeon).", "r²SCAN response to a field in VASP, 4 runs (98 to 102 atoms): 1,322 to 2,347 s each on 16 vCPUs (AMD EPYC, Intel Xeon).", "r²SCAN response to a field in VASP (again, by damped steps, as the Born charges had missed their sum rule), 2 runs (101 to 102 atoms): 1,986 to 3,739 s each on 16 vCPUs (AMD EPYC, Intel Xeon).", "r²SCAN+rVV10 force constants in VASP, 4 runs (98 to 102 atoms): 564 to 1,155 s each on 16 vCPUs (AMD EPYC, Intel Xeon).", "r²SCAN+rVV10 elastic constants in VASP, 6 runs (98 to 102 atoms): 942 to 2,955 s each on 16 vCPUs (AMD EPYC, Intel Xeon).", "HSE06 levels in VASP, 4 runs (98 to 102 atoms): 183 to 459 s each on 16 vCPUs (AMD EPYC, Intel Xeon).", "r²SCAN optical spectrum in VASP, 4 runs (98 to 102 atoms): 849 to 1,204 s each on 16 vCPUs (AMD EPYC)."]}